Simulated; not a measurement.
{"formula": "CsBiGeO4", "space_group": "P2_1/m", "property": "orbital make-up of the electronic states", "method": {"name": "r²SCAN, with Löwdin's projections of the states", "program": "our DFT code", "known_error": "In our tests on 61 crystals, our DFT code and VASP agreed within 0.05 eV on a centre and 1 point on a share nine times in ten, but another choice of orbitals often changes a share by 10 to 60% of itself, and typically moves a centre by 0.1 eV, or by 0.3 for an early metal's d and 0.7 for a metal's p."}, "notes": ["Our DFT code projects the states on free atoms' orbitals, made orthogonal by Löwdin's method, and our own script averages over energy, so counts and shares are approximate.", "A shell's centre is the mean energy of the middle 80% of its filled states, over all its element's atoms, and its marks are the means around their 10% and 90% points. Its count includes its share of the bonds, so a formally empty shell has one too.", "What a shell has below the lowest energy that is counted, as in the 2s bands of N, O and F, is left out, so its count can be short.", "Energies are from the valence-band top, and states are counted down to −12 eV, or −17 for Cs 5p, Bi 6s and Ge 4s. A shell may have gaps between its marks, so its centre is a mean and needn't be a level. Weight in a distant band can pull a mark far out, and the centre too.", "The shares of the highest filled and the lowest empty state are means over any states that are degenerate with them. Those within 0.3 eV can differ, since a flatter band nearby can outweigh that state.", "The rest of the states lies in shells that aren't named, such as most elements' outer s, or in no orbital, as between the atoms. Most metals' empty p shells aren't projected on, so their neighbours' counts and shares take in part of that weight.", "The empty d shell of Cs isn't projected on, so the other atoms' shares take in part of that weight.", "These states are calculated without spin–orbit coupling, which would split Bi 6p and Cs 5p.", "The remaining notes are on the crystal's structure and ground state.", "With spin–orbit coupling a gap in r²SCAN is usually too narrow, so it needn't be nearer the real one than the gap without."], "values": {"filled_shells": {"Cs 5p": {"electrons_per_atom": 5.9, "centre_eV": -6.68, "lower_mark_eV": -7.0, "upper_mark_eV": -5.9}, "Bi 6s": {"electrons_per_atom": 1.7, "centre_eV": -8.11, "lower_mark_eV": -9.5, "upper_mark_eV": -0.8}, "Bi 6p": {"electrons_per_atom": 1.4, "centre_eV": -3.22, "lower_mark_eV": -5.1, "upper_mark_eV": -1.3}, "Ge 4s": {"electrons_per_atom": 0.6, "centre_eV": -6.48, "lower_mark_eV": -9.3, "upper_mark_eV": -5.5}, "Ge 4p": {"electrons_per_atom": 1.0, "centre_eV": -3.72, "lower_mark_eV": -5.5, "upper_mark_eV": -2.1}, "O 2p": {"electrons_per_atom": 5.0, "centre_eV": -2.1, "lower_mark_eV": -5.2, "upper_mark_eV": -0.5}}, "shares_within_0.3_eV_of_the_valence_band_top_percent": {"O 2p": 83, "Bi 6s": 10, "Bi 6p": 3, "Ge 4p": 1, "the rest": 3}, "shares_within_0.3_eV_of_the_conduction_band_bottom_percent": {"Bi 6p": 58, "O 2p": 15, "Ge 4p": 3, "Ge 4s": 2, "Bi 6s": 1, "the rest": 21}, "shares_of_the_highest_filled_state_percent": {"O 2p": 84, "Bi 6s": 11, "Bi 6p": 2, "the rest": 2}, "shares_of_the_lowest_empty_state_percent": {"Bi 6p": 61, "O 2p": 16, "Ge 4p": 2, "Ge 4s": 1, "the rest": 20}}, "structure": {"cell": {"a": 6.384, "b": 5.88, "c": 7.933, "beta": 108.67}, "sites": [["Cs", "2e", 0.2112, 0.25, 0.4586], ["Bi", "2e", 0.2704, 0.25, 0.9737], ["Ge", "2e", 0.7661, 0.25, 0.8402], ["O", "2e", 0.9071, 0.25, 0.6877], ["O", "2e", 0.9754, 0.25, 0.0529], ["O", "4f", 0.4085, 0.5118, 0.1698]], "relaxed_in": "r²SCAN", "starting_structure": "a calculated one from the Alexandria database"}, "ground_state": {"method": "r²SCAN", "program": "our DFT code", "energy_above_hull_meV_per_atom": 24, "magnetic_order": "none"}, "notes_on_the_results": {"notes": ["The highest energy at which Cs 5p holds most of the states is −6.31 eV, with no empty range between that and the next filled states.", "The remaining notes are on the crystal's structure and ground state.", "Without spin–orbit coupling, a wide gap in r²SCAN of an oxide of Bi is typically within about 10% of the measured edge of absorption."]}, "run_times": {"this_property": ["Our DFT code, r²SCAN single point with density of states (14 atoms, 80 k-points, 720-point k-mesh for the density of states): 51 s on 16 vCPUs (Intel Xeon)."]}}